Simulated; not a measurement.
{"formula": "Nb2W", "space_group": "Fmmm", "property": "relaxed structure and formation energy", "method": {"name": "r²SCAN", "program": "dft", "known_error": "On alloys and other crystals with few anions or none in our tests, it missed measured formation enthalpies by 0.05 eV per atom and volumes by 1.5% on average. Its competing phases and elements may have used any of our builds. Put on one zero, their energies agreed within 0.13 meV per atom in nine of ten, but about one magnetic run in fifty ended in another state."}, "notes": ["A learned potential took the relaxation's first steps, and DFT finished it. No distortion of lower symmetry was looked for, except any that an order of spins or orbitals brings, so the crystal may be unstable against one.", "The values with spin–orbit coupling rest on a further run, with no atom moved. All the others leave it out.", "The hull is built from a list of measured and predicted phases of these elements, in the same method. Most of those were relaxed by a learned potential and then loosely by DFT, which in a few left the potential's cell as it was.", "In our tests the cohesive energies of 22 transition metals missed by 0.4 eV per atom on average, and a compound carries its elements' errors in proportion.", "The states at the Fermi level are averaged over about 0.1 eV.", "The formation energy is relative to bcc Nb and bcc W."], "values": {"formation_energy_eV_per_atom": -0.018, "energy_above_hull_meV_per_atom": 21, "cohesive_energy_eV_per_atom": 6.96, "band_gap_eV": 0.0, "states_at_fermi_level_per_eV_per_atom": 0.95, "unenhanced_sommerfeld_coefficient_mJ_per_K2_per_mol_of_atoms": 2.24, "density_g_per_cm3": 11.91, "volume_Å3_per_atom": 17.17, "magnetic_order": "none", "formation_energy_with_spin_orbit_eV_per_atom": -0.011, "band_gap_with_spin_orbit_eV": 0.0, "states_at_fermi_level_with_spin_orbit_per_eV_per_atom": 0.95, "dimensions_of_bonding": 3, "is_polar": false, "nearest_neighbours_Å": {"Nb–W": 2.77}, "neighbours": {"Nb": "4 W (2 at 2.77 and 2 at 3.22 Å) and 10 Nb at 2.82 to 3.34 Å", "W": "8 Nb (4 at 2.77 and 4 at 3.22 Å) and 6 W (4 at 2.82 and 2 at 3.23 Å)"}, "lowest_mixture_of_other_formulas": [{"formula": "NbW", "space_group": "Fd-3m", "share_of_atoms": 0.667, "formation_energy_eV_per_atom": -0.058, "structure_is_from": "OQMD"}, {"formula": "Nb", "share_of_atoms": 0.333}], "energy_above_that_mixture_meV_per_atom": 21}, "structure": {"cell": {"a": 3.232, "b": 4.617, "c": 13.813}, "sites": [["Nb", "8i", 0, 0, 0.3372], ["W", "4a", 0, 0, 0]], "relaxed_in": "r²SCAN", "before_relaxation": {"source": "a calculated one, made by putting other elements into a structure from the Materials Project or the Crystallography Open Database and relaxing it with the learned potential PET-OMat", "space_group": "Fmmm", "cell": {"a": 3.263, "b": 4.621, "c": 13.912}, "sites": [["Nb", "8i", 0, 0, 0.3373], ["W", "4a", 0, 0, 0]]}}, "notes_on_the_results": {"notes": ["Another structure of this formula, one from Alexandria in space group I4/mmm, lies 7 meV per atom below the crystal. That structure has a formation energy of −0.025 eV per atom and 17.2 Å³ per atom, and is listed with 3 atoms in its primitive cell. On its own mesh of k-points, that structure's gap is zero in r²SCAN.", "No lower state came from starting with parallel or opposed spins."]}, "run_times": {"relaxation_and_ground_state": ["The learned potential PET-MAD, first guess at the structure, which DFT may not use (3 atoms): 12 s on 4 vCPUs (AMD EPYC).", "r²SCAN single point, 18 runs: from 6 s (3 atoms, 189 k-points, spin-polarised) to 27 s (6 atoms, 384 k-points, spin-polarised, light settings) on 4 vCPUs, summing to 3.8 min.", "r²SCAN relaxation (3 atoms, 768 k-points, 8 steps): 12 s on 4 vCPUs (AMD EPYC).", "r²SCAN relaxation (3 atoms, 4,608 k-points, 7 steps): 24 s on 16 vCPUs (AMD EPYC).", "r²SCAN single point with band energies (3 atoms, 792 k-points, bands at 678 k-points): 29 s on 4 vCPUs (Intel Xeon Platinum 8124M).", "r²SCAN single point with density of states (3 atoms, 3,087 k-points): 18 s on 4 vCPUs (Intel Xeon 6975P-C).", "r²SCAN+SOC single point with density of states (3 atoms, 3,087 k-points): 61 s on 4 vCPUs (Intel Xeon 6975P-C).", "Together these used 30 vCPU-minutes."]}}